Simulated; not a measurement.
{"material": "amorphous SiO₂/largely crystalline HfO₂ with an oxide layer of 50% Al and 50% Ta", "family": "dipole layers between amorphous silica and largely crystalline hafnia", "design": {"dopant": "Ta", "codopant": "Al", "share": 50}, "added_cations_1e14_per_cm2": {"Al": 3.63, "Ta": 3.63}, "method": "Learned potentials made this structure. NEP89 quenched the two films, and PET-MAD relaxed them, and then, with every mass set to 25 u, melted the middle of the stack at 5000 K, held it at 3200 K for 4.5 ps, cooled it to 1400 K in 9 ps and then to 100 K, and relaxed it. r²SCAN at 500 eV (PAW, Γ point, dipole correction) then relaxed it for up to 12 steps, towards 0.12 eV/Å. Atoms tagged 0 stayed where the potentials put them, and those tagged 2 moved as one body. The undoped stacks' and crystalline oxides' values were calculated beforehand in the DFT code, with the same PAW files. A threshold shift is the vacuum step of a blank, which is the same stack with a layer of HfO₂, less this stack's.", "check_against_measurements": "This method missed its check: for six elements, differences between mean shifts were 0.32 V off, where 0.25 was allowed and predicting no change gives 0.44. That supports a large change's direction, and not its size. The other quantities are unchecked. Measured with Al alone, in other stacks: +40 mV for each 10¹⁴/cm² (Suarez-Segovia et al., IEEE Electron Device Letters), and +0.12 V for 0.56 nm of its oxide (Zheng et al., IEEE Transactions on Electron Devices, 2022).", "limits": "There is no silicon channel, gate metal or fixed charge, and the layer was put at the interface by hand. The potentials have no explicit long-range electrostatics. PET-MAD's energies favour large dipoles more than r²SCAN's do, so it probably exaggerates differences between layers. The slab's free faces can set its gap. The melt's height is fixed by an assumed volume for each oxide, which the added thickness mostly repeats.", "note": "This is one small glass. Its step scatters from glass to glass by 0.6 to 1.2 V, depending on the layer, so only the mean of many is a prediction. A state's shares are as the DFT code divides it among the atoms, and another division would give other shares.", "zero_of_the_shifts": "The blank only adds HfO₂ to HfO₂, which should shift nothing, yet its vacuum step lies 0.26 ± 0.05 V from that of the stack with no layer, for an unknown cause. So the zero of these shifts is unsure by about that much, and those from the blank were mostly more negative than the measured ones.", "threshold_shift_of_all_cells_V": {"mean": 0.101, "standard_error": 0.066, "cells": 125, "mean_from_the_stack_with_no_layer": 0.368}, "r2SCAN": {"vacuum_step_hafnia_less_silica_eV": -1.12, "slab_gap_eV": 3.871, "highest_filled_state_shares": {"Si": 0.0, "O": 0.95, "Hf": 0.05, "Al": 0.0, "Ta": 0.0}, "lowest_empty_state_shares": {"Si": 0.01, "O": 0.35, "Hf": 0.07, "Al": 0.01, "Ta": 0.55}, "threshold_shift_V": -0.902, "largest_force_left_eV_per_angstrom": 0.103, "dopants": {"Al": {"effective_coordination_number": 4.2, "oxygen_bond_angstrom": 1.804, "share_of_its_oxygens_on_Si": 0.36, "share_of_its_oxygens_on_Hf": 0.71}, "Ta": {"effective_coordination_number": 4.93, "oxygen_bond_angstrom": 1.939, "share_of_its_oxygens_on_Si": 0.35, "share_of_its_oxygens_on_Hf": 0.6}}, "Si_O_Si_bridges": 40, "oxygens_on_one_Si": 16, "O_O_bonds": 0}, "structure_from_the_learned_potentials": {"cell_angstrom": [10.5, 10.5, 29.0], "elements": "Si O Si O Si O Si Si O O O Si O Si O O O Si O O O O Si O Si O O O O Si O O O O O O Si Si Si Si Si O O O O O Si O O O O O O O O O Si O O O Si Si O O O Si O Si O O Si Si O O Hf Hf O O Hf O Hf O O O O Hf Hf O Hf O Hf O O Hf O O O O O Hf O Hf O O O O Hf O O O O Hf O O Hf O O Hf Hf O O Hf O Hf Hf O Hf O O O Hf O O O Hf O O O O O O Hf Hf O O Al Ta O Al Ta O O Ta O O O O O O O O O O O Al O Al Ta", "tags": "010100001111110111111101100110010010111010000111100000100001010011010010121221122121122112221112211121211111221211112211122212121221221222121222111111111111111111111111", "positions_angstrom": [[3.743, 9.258, 7.203], [6.141, 2.678, 10.653], [0.996, 9.025, 6.362], [6.479, 0.525, 12.802], [5.669, 6.847, 7.37], [3.729, 0.395, 7.417], [1.188, 6.043, 6.042], [9.689, 3.949, 5.811], [10.301, 0.961, 10.608], [1.998, 9.996, 14.675], [7.451, 7.509, 16.331], [9.034, 1.256, 9.617], [1.436, 8.066, 10.453], [0.797, 4.196, 11.278], [6.398, 7.084, 8.795], [6.148, 6.763, 12.85], [10.444, 1.136, 16.899], [6.856, 6.077, 15.717], [0.133, 4.561, 9.859], [10.267, 4.02, 12.547], [7.932, 5.49, 14.614], [7.748, 2.413, 14.394], [3.985, 4.706, 6.164], [8.001, 0.276, 10.559], [3.556, 3.138, 14.421], [5.349, 4.508, 5.238], [6.988, 3.467, 7.072], [8.649, 2.802, 10.004], [6.228, 8.874, 11.388], [10.188, 5.199, 8.477], [9.614, 4.097, 7.438], [1.922, 0.572, 12.262], [8.946, 6.193, 8.761], [3.477, 3.138, 6.402], [1.629, 5.563, 11.603], [4.702, 2.614, 8.484], [6.564, 10.426, 11.248], [7.176, 7.817, 12.167], [5.767, 1.746, 9.426], [4.295, 1.884, 7.1], [7.447, 3.613, 10.702], [2.595, 9.152, 6.054], [4.532, 5.652, 7.414], [8.241, 4.316, 5.106], [0.747, 9.041, 7.973], [1.637, 2.802, 10.978], [1.828, 7.176, 11.766], [8.013, 7.055, 10.998], [6.467, 4.784, 16.628], [8.18, 1.117, 6.068], [0.695, 7.567, 5.695], [9.844, 1.242, 8.077], [0.072, 10.287, 5.874], [0.232, 5.026, 5.225], [2.03, 0.15, 9.755], [2.716, 5.594, 5.639], [6.854, 4.629, 5.92], [5.634, 1.477, 6.287], [7.288, 1.22, 8.478], [7.654, 3.985, 12.231], [9.772, 1.103, 6.426], [1.364, 1.167, 10.855], [5.046, 8.304, 6.867], [3.22, 8.6, 8.596], [7.022, 4.89, 9.859], [7.599, 6.362, 9.606], [6.85, 6.189, 6.43], [1.809, 9.103, 9.246], [0.929, 5.877, 7.654], [10.278, 2.436, 5.627], [1.456, 0.818, 13.786], [7.044, 1.832, 6.982], [6.013, 6.746, 18.748], [3.135, 3.024, 21.882], [3.444, 10.151, 19.65], [1.886, 6.516, 23.468], [5.989, 4.77, 23.892], [2.643, 1.308, 18.616], [0.672, 1.247, 18.676], [0.74, 4.767, 23.894], [1.887, 3.018, 23.468], [1.341, 3.267, 19.181], [8.384, 3.017, 21.882], [4.195, 8.353, 20.242], [9.531, 9.336, 17.936], [9.798, 8.266, 22.364], [7.136, 3.018, 23.468], [1.489, 9.72, 19.158], [0.132, 4.767, 18.555], [0.742, 8.267, 23.888], [4.549, 8.27, 22.364], [5.663, 10.02, 22.078], [4.315, 4.714, 20.328], [3.419, 3.013, 19.596], [4.974, 2.697, 18.188], [0.742, 1.268, 23.891], [8.383, 6.521, 21.881], [9.892, 8.686, 15.179], [2.685, 6.866, 14.864], [4.36, 6.277, 13.544], [3.182, 4.772, 23.84], [0.426, 8.076, 18.72], [0.412, 6.515, 22.078], [7.167, 1.237, 19.361], [3.706, 4.968, 18.021], [9.791, 8.468, 20.297], [8.261, 9.85, 19.628], [1.577, 6.341, 18.93], [0.414, 3.018, 22.078], [3.133, 10.018, 21.88], [9.174, 6.489, 18.593], [9.799, 4.766, 22.365], [0.855, 4.994, 16.738], [9.571, 4.57, 20.298], [5.53, 8.504, 17.029], [4.783, 2.038, 14.506], [8.433, 1.272, 23.84], [1.885, 10.017, 23.465], [2.474, 6.04, 16.756], [9.676, 1.185, 20.102], [7.152, 9.559, 17.757], [9.799, 1.269, 22.364], [5.991, 1.268, 23.893], [7.135, 6.519, 23.467], [8.131, 3.037, 19.837], [3.184, 8.268, 23.838], [4.097, 6.515, 19.437], [3.183, 1.27, 23.833], [3.786, 7.571, 17.629], [8.43, 4.77, 23.836], [4.549, 4.77, 22.365], [7.023, 4.668, 19.896], [8.434, 8.269, 23.84], [8.383, 10.02, 21.882], [8.843, 2.089, 16.255], [5.663, 3.019, 22.079], [3.134, 6.519, 21.881], [5.992, 8.271, 23.891], [3.637, 3.99, 15.819], [0.41, 10.017, 22.078], [9.113, 3.223, 18.039], [4.551, 1.268, 22.362], [7.137, 10.019, 23.469], [5.662, 6.52, 22.077], [8.207, 8.687, 13.061], [5.901, 1.125, 18.085], [7.692, 6.468, 19.805], [5.376, 0.385, 10.175], [4.932, 4.059, 17.068], [1.256, 8.284, 14.847], [4.384, 1.326, 20.321], [6.731, 1.63, 16.571], [8.756, 3.972, 13.788], [1.206, 7.784, 16.721], [9.823, 3.45, 15.256], [2.185, 2.213, 14.282], [5.348, 6.702, 15.375], [4.786, 10.19, 18.108], [3.366, 7.336, 12.221], [0.913, 7.745, 13.038], [8.165, 10.47, 15.309], [7.237, 8.274, 20.205], [3.865, 4.333, 13.351], [5.515, 9.822, 15.425], [9.161, 9.818, 13.956], [10.34, 0.634, 13.807], [8.47, 9.047, 16.518], [6.274, 0.888, 14.69]]}, "structure_after_r2SCAN": {"cell_angstrom": [10.5, 10.5, 29.0], "elements": "Si O Si O Si O Si Si O O O Si O Si O O O Si O O O O Si O Si O O O O Si O O O O O O Si Si Si Si Si O O O O O Si O O O O O O O O O Si O O O Si Si O O O Si O Si O O Si Si O O Hf Hf O O Hf O Hf O O O O Hf Hf O Hf O Hf O O Hf O O O O O Hf O Hf O O O O Hf O O O O Hf O O Hf O O Hf Hf O O Hf O Hf Hf O Hf O O O Hf O O O Hf O O O O O O Hf Hf O O Al Ta O Al Ta O O Ta O O O O O O O O O O O Al O Al Ta", "tags": "010100001111110111111101100110010010111010000111100000100001010011010010121221122121122112221112211121211111221211112211122212121221221222121222111111111111111111111111", "positions_angstrom": [[3.743, 9.258, 7.203], [6.173, 2.696, 10.643], [0.996, 9.025, 6.362], [6.744, 0.512, 12.749], [5.669, 6.847, 7.37], [3.729, 0.395, 7.417], [1.188, 6.043, 6.042], [9.689, 3.949, 5.811], [10.405, 1.095, 10.642], [2.407, 9.924, 14.516], [7.857, 7.392, 16.196], [9.133, 1.294, 9.624], [1.544, 8.057, 10.458], [0.999, 4.177, 11.158], [6.398, 7.084, 8.795], [6.462, 6.789, 12.853], [10.984, 1.013, 16.731], [7.241, 5.967, 15.6], [0.184, 4.545, 9.83], [10.523, 3.939, 12.446], [8.307, 5.439, 14.47], [8.159, 2.251, 14.296], [3.985, 4.706, 6.164], [8.148, 0.239, 10.476], [3.968, 3.051, 14.344], [5.349, 4.508, 5.238], [6.988, 3.467, 7.072], [8.666, 2.825, 9.96], [6.423, 8.875, 11.395], [10.188, 5.199, 8.477], [9.614, 4.097, 7.438], [2.144, 0.6, 12.151], [8.946, 6.193, 8.761], [3.477, 3.138, 6.402], [1.852, 5.517, 11.459], [4.702, 2.614, 8.484], [6.725, 10.425, 11.207], [7.44, 7.858, 12.139], [5.811, 1.751, 9.419], [4.295, 1.884, 7.1], [7.488, 3.617, 10.724], [2.595, 9.152, 6.054], [4.532, 5.652, 7.414], [8.241, 4.316, 5.106], [0.747, 9.041, 7.973], [1.851, 2.812, 10.814], [2.089, 7.11, 11.678], [8.185, 7.103, 10.925], [6.927, 4.647, 16.496], [8.18, 1.117, 6.068], [0.695, 7.567, 5.695], [9.844, 1.242, 8.077], [0.072, 10.287, 5.874], [0.232, 5.026, 5.225], [2.036, 0.153, 9.672], [2.716, 5.594, 5.639], [6.854, 4.629, 5.92], [5.634, 1.477, 6.287], [7.288, 1.22, 8.478], [7.799, 3.906, 12.254], [9.772, 1.103, 6.426], [1.495, 1.2, 10.792], [5.046, 8.304, 6.867], [3.22, 8.6, 8.596], [7.03, 4.937, 9.962], [7.613, 6.385, 9.608], [6.85, 6.189, 6.43], [1.819, 9.094, 9.233], [0.929, 5.877, 7.654], [10.278, 2.436, 5.627], [1.817, 0.777, 13.721], [7.044, 1.832, 6.982], [6.535, 6.559, 18.647], [3.708, 2.836, 21.744], [3.959, 9.963, 19.537], [2.459, 6.328, 23.331], [6.562, 4.583, 23.755], [3.165, 1.123, 18.513], [1.194, 1.068, 18.519], [1.313, 4.579, 23.757], [2.46, 2.83, 23.331], [1.852, 3.089, 18.989], [8.958, 2.83, 21.745], [4.771, 8.189, 20.126], [10.041, 9.192, 17.815], [10.371, 8.078, 22.227], [7.71, 2.831, 23.331], [2.004, 9.545, 19.04], [0.632, 4.589, 18.364], [1.315, 8.079, 23.751], [5.122, 8.082, 22.226], [6.237, 9.832, 21.941], [4.852, 4.518, 20.194], [3.917, 2.833, 19.487], [5.446, 2.569, 18.067], [1.315, 1.081, 23.754], [8.956, 6.334, 21.744], [10.308, 8.577, 15.088], [3.123, 6.813, 14.732], [4.683, 6.19, 13.43], [3.756, 4.584, 23.703], [0.939, 7.916, 18.585], [0.985, 6.327, 21.941], [7.688, 1.084, 19.269], [4.217, 4.869, 17.904], [10.317, 8.268, 20.167], [8.781, 9.676, 19.519], [2.051, 6.167, 18.776], [0.987, 2.831, 21.941], [3.706, 9.83, 21.743], [9.669, 6.311, 18.429], [10.372, 4.579, 22.228], [1.383, 4.875, 16.565], [10.148, 4.385, 20.154], [5.99, 8.382, 16.95], [5.176, 1.945, 14.506], [9.007, 1.084, 23.702], [2.458, 9.829, 23.328], [2.992, 5.926, 16.636], [10.224, 1.009, 19.963], [7.65, 9.374, 17.692], [10.372, 1.081, 22.227], [6.564, 1.081, 23.756], [7.708, 6.332, 23.33], [8.683, 2.876, 19.717], [3.757, 8.081, 23.701], [4.634, 6.342, 19.349], [3.756, 1.082, 23.696], [4.254, 7.471, 17.576], [9.004, 4.582, 23.699], [5.122, 4.582, 22.228], [7.573, 4.5, 19.811], [9.007, 8.081, 23.703], [8.956, 9.832, 21.746], [9.333, 1.916, 16.114], [6.236, 2.831, 21.942], [3.707, 6.331, 21.744], [6.565, 8.084, 23.754], [4.07, 3.923, 15.724], [0.983, 9.83, 21.941], [9.615, 3.05, 17.896], [5.124, 1.081, 22.225], [7.71, 9.831, 23.332], [6.236, 6.333, 21.94], [8.54, 8.693, 12.972], [6.386, 1.016, 18.031], [8.231, 6.302, 19.68], [5.481, 0.382, 10.201], [5.399, 3.93, 16.95], [1.677, 8.21, 14.758], [4.928, 1.143, 20.177], [7.208, 1.498, 16.508], [9.064, 3.87, 13.7], [1.684, 7.672, 16.602], [10.162, 3.404, 15.171], [2.589, 2.144, 14.208], [5.703, 6.535, 15.314], [5.306, 10.065, 18.007], [3.652, 7.204, 12.073], [1.234, 7.641, 12.993], [8.576, 10.333, 15.255], [7.768, 8.097, 20.108], [4.255, 4.224, 13.245], [5.94, 9.691, 15.342], [9.559, 9.729, 13.897], [10.697, 0.6, 13.819], [8.922, 8.901, 16.436], [6.665, 0.786, 14.651]]}, "run_times": ["melt and quench of 2 cells with the learned potential PET-MAD, 64 runs (168 atoms): 2,241 to 5,120 s each on 4 vCPUs (AMD EPYC, Intel Xeon).", "r²SCAN relaxation, 128 runs (168 atoms): 85 to 1,260 s each on 16 vCPUs (AMD EPYC, Intel Xeon).", "HSE06 single point, 3 runs (168 atoms): 426 to 1,190 s each on 16 vCPUs (AMD EPYC, Intel Xeon)."]}